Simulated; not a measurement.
{"formula": "HfTi2Si", "space_group": "Cmcm", "property": "electric field gradients and quadrupole couplings", "method": {"name": "r²SCAN", "program": "dft", "known_error": "In our tests on 74 crystals, 83 quadrupole couplings of various elements lay typically 10% from the measured ones, and within 25% four times in five, though small ones can be far off."}, "notes": ["The gradients are for atoms at rest. Vzz is the tensor's principal value of largest size. A coupling is the size of eQVzz/h, for the isotope's tabulated quadrupole moment Q (Stone, IAEA, INDC(NDS)-0833, 2021).", "Spin–orbit coupling is left out, which can move the gradients at and beside Hf. In our tests it moved some heavy elements' by next to nothing, and Bi's in Bi₂Se₃ by over half."], "caution": "Some of these results are doubtful; see the notes after them.", "values": {"sites": {"Hf": {"Vzz_1e21_V_per_m2": -15.7, "asymmetry": 0.66, "isotope": "177Hf", "quadrupole_coupling_size_MHz": 1278, "highest_NQR_line_MHz": 261}, "Ti": {"Vzz_1e21_V_per_m2": 1.44, "asymmetry": 0.35, "Vzz_axis": "along a", "isotope": "49Ti", "quadrupole_coupling_size_MHz": 8.57, "highest_NQR_line_MHz": 1.81}, "Si": {"Vzz_1e21_V_per_m2": -0.73, "asymmetry": 0.32}}}, "structure": {"cell": {"a": 3.451, "b": 10.126, "c": 7.963}, "sites": [["Hf", "4c", 0, 0.0559, 0.25], ["Ti", "8f", 0, 0.3609, 0.0415], ["Si", "4c", 0, 0.7667, 0.25]], "relaxed_in": "r²SCAN", "starting_structure": "a calculated one from the Alexandria database"}, "ground_state": {"method": "r²SCAN", "program": "dft", "energy_above_hull_meV_per_atom": 63, "magnetic_order": "none"}, "notes_on_the_results": {"notes": ["At Hf and Si, a coarser mesh of k-points may change the gradient by up to a quarter, or by 0.04 × 10²¹ V/m² where it is small."]}, "run_times": {"this_property": ["r²SCAN single point with electric field gradients, 2 runs (8 atoms): 8 s (1,280 k-points) and 25 s (2,688 k-points) on 16 vCPUs (AMD EPYC)."]}}